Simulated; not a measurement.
{"material": "GaN with Sc on 50% of the cation sites, as a (0001) film at -3% biaxial strain", "wanted": "its permittivity, stiffness and piezoelectric constants", "series": ["GaN with n Sc on cation sites, in a cell of 48 formula units, as a film at -3% strain: the number n changes", "GaN with 24 Sc on cation sites, in a cell of 48 formula units, as a film: the strain changes"], "method": "Plane-wave PAW DFT in our DFT code, at 0 K, in a neutral periodic cell of 48 formula units, Ga24Sc24N48, with a smooth cutoff centred at 570 eV (510 in HSE06). Structures were searched with the learned potential PET-MAD, and relaxed on the forces of r²SCAN+rVV10. The cations are in one fixed quasi-random arrangement. The film is a bulk cell with no surfaces, whose plane is held at this strain from the same composition's stress-free wurtzite phase (positive is tensile). Its height is free. Values in r²SCAN, PBEsol and LDA are each relaxed again in that functional, on its own lattice. Gaps are between the last filled and the first empty level on four k-points that include Γ, after a search for lower electronic states, and HSE06's are on the r²SCAN+rVV10 structures. Optical permittivities and Born charges are by perturbation theory, on k-points that our DFT code refines. The ions' harmonic response, the stiffness and the Berry phases are by finite differences on a shifted 2×2×2 k-mesh.", "definitions": "Permittivities are relative and at fixed strain, stiffnesses are at fixed field, and piezoelectric constants are the proper ones. All are those of one domain, with no part from moving walls, hopping defects or a change of phase. Axis 3 is c, from a cation to the anion that it bonds along c, and the tensors are averaged about it. d33f = e33/C33 and e31f = e31 − e33·C13/C33 are a clamped film's, kt² = e33²/(e33² + ε₀·ε33·C33), and the sound speed is the longitudinal one at open circuit. Stiffnesses are the slopes of the stress in the strained state, and C13 is that of σ3. The effective polar frequency is that at which one vibration with all the Born charges' strength would give the ions' part of the permittivity. The shifts are means along axis 3, for a field or a strain along it, and linearity is tested only there. Coordinations are Hoppe's effective ones.", "known_errors": ["Mean errors of r²SCAN+rVV10 against measurements at room temperature, with marks that were set beforehand: undoped wurtzites' stiffness, 5% on 15 values (mark 10%); undoped wurtzites' piezoelectric constants, 17% on 6 values (mark 20%); undoped wurtzites' static permittivity, 8% on 5 values (mark 15%); d33 in wurtzite alloys other than AlScN, 57% on 4 values (mark 30%), which misses; their gain in d33, 37% on 6 changes with doping (mark 50%); wurtzites' optical permittivity, 12% on 11 values (mark 10%) and 37% on 5 changes with doping (mark 50%), which misses.", "For GaN alone, the sizes were off by these amounts: static permittivity +0 to +1% (2 values); stiffness −2 to +5% (5 values); optical permittivity +1% (1 value).", "Most alloys' measured values are films' or resonators', and laboratories differ by up to about half, so that error may not all be the method's. Strained films, GaN's piezoelectric constants and hosts other than AlN, GaN and ZnO weren't checked against measurements.", "Against denser k-meshes, in three alloys, the semilocal permittivities, stiffnesses and e33 moved by 0.2% at most, and the shears' e by under 2%.", "In 8 polar cells VASP, along our DFT code's patterns of shifts, differed on average by 12.6% in the ions' part of ε33, 1.2% in e33 and 0.3% in C33.", "In 12 nitride alloys, the standard deviation between two or three quasi-random arrangements was 0 to 8% in e33, 1 to 12% in d33f and 0 to 5% in ε33."], "phases": {"wurtzite": {"static_permittivity_33": {"r²SCAN+rVV10": 12.81, "r²SCAN": 12.79, "PBEsol": 13.51, "LDA": 13.35}, "static_permittivity_11": {"r²SCAN+rVV10": 10.69, "r²SCAN": 10.74, "PBEsol": 11.33, "LDA": 11.1}, "optical_permittivity_33": {"r²SCAN+rVV10": 6.02, "r²SCAN": 5.99, "PBEsol": 6.56, "LDA": 6.52}, "optical_permittivity_11": {"r²SCAN+rVV10": 5.81, "r²SCAN": 5.79, "PBEsol": 6.31, "LDA": 6.28}, "e33_C_per_m2": {"r²SCAN+rVV10": 1.37, "r²SCAN": 1.22, "PBEsol": 1.33, "LDA": 1.54}, "e31_C_per_m2": {"r²SCAN+rVV10": -0.66, "r²SCAN": -0.64, "PBEsol": -0.65, "LDA": -0.67}, "e15_C_per_m2": {"r²SCAN+rVV10": -0.37, "r²SCAN": -0.36, "PBEsol": -0.37, "LDA": -0.37}, "d33f_pm_per_V": {"r²SCAN+rVV10": 5.9, "r²SCAN": 5.09, "PBEsol": 5.94, "LDA": 6.85}, "e31f_C_per_m2": {"r²SCAN+rVV10": -1.47, "r²SCAN": -1.32, "PBEsol": -1.44, "LDA": -1.66}, "thickness_coupling_kt2_percent": {"r²SCAN+rVV10": 6.7, "r²SCAN": 5.2, "PBEsol": 6.2, "LDA": 8.2}, "C33_GPa": {"r²SCAN+rVV10": 233, "r²SCAN": 239, "PBEsol": 223, "LDA": 224}, "C11_GPa": {"r²SCAN+rVV10": 281, "r²SCAN": 281, "PBEsol": 268, "LDA": 281}, "C12_GPa": {"r²SCAN+rVV10": 160, "r²SCAN": 157, "PBEsol": 154, "LDA": 165}, "C13_GPa": {"r²SCAN+rVV10": 137, "r²SCAN": 134, "PBEsol": 133, "LDA": 144}, "C44_GPa": {"r²SCAN+rVV10": 61, "r²SCAN": 61, "PBEsol": 57, "LDA": 61}, "sound_speed_along_c_km_per_s": {"r²SCAN+rVV10": 7.23, "r²SCAN": 7.29, "PBEsol": 7.06, "LDA": 7.05}, "gap_eV": {"r²SCAN+rVV10": 3.4, "r²SCAN": 3.41, "PBEsol": 2.94, "LDA": 3.08, "HSE06": 4.23}, "lattice_constants_A": {"r²SCAN+rVV10": [3.282, 5.326], "r²SCAN": [3.282, 5.35], "PBEsol": [3.279, 5.322], "LDA": [3.258, 5.256]}, "what_explains_them_in_r²SCAN+rVV10": {"c_over_a": 1.623, "mean_u": 0.3805, "least_and_most_buckling_of_a_column_A": [0.55, 0.72], "volume_per_cation_site_A3": 24.83, "density_g_per_cm3": 4.77, "by_element": {"Ga": {"coordination": 4.0, "bond_A": 1.95, "bader_charge_e": 1.64, "born_charge_11_33_e": [2.72, 2.83], "shift_against_N_pm_per_MV_per_cm": 0.27, "shift_against_N_pm_per_percent_of_strain": 0.57}, "Sc": {"coordination": 4.0, "bond_A": 2.064, "bader_charge_e": 1.87, "born_charge_11_33_e": [3.08, 3.2], "shift_against_N_pm_per_MV_per_cm": 0.34, "shift_against_N_pm_per_percent_of_strain": 1.83}, "N": {"coordination": 3.9, "bond_A": 1.999, "bader_charge_e": -1.76, "born_charge_11_33_e": [-2.9, -3.01]}}, "mean_stress_in_the_plane_GPa": -7.0, "effective_polar_frequency_11_33_per_cm": [556, 490], "ions'_part_of_the_permittivity_33": {"linear": 6.8, "between fields of ±1 MV/cm": 6.8}, "with_the_ions_clamped": {"e33_C_per_m2": -1.0, "C33_GPa": 348}, "ions'_part_of_e33_C_per_m2": {"linear": 2.37, "between strains of ±0.5%": 2.37}}}}, "changes": {"from": "GaN with Sc on 50% of the cation sites, as a (0001) film at 0% biaxial strain", "the wurtzite phase's static permittivity along c": {"r²SCAN+rVV10": -2.79, "r²SCAN": -2.54, "PBEsol": -2.96, "LDA": -3.26, "methods_agree_on_the_sign": "yes"}, "the wurtzite phase's e33, in C/m²": {"r²SCAN+rVV10": -1.38, "r²SCAN": -1.3, "PBEsol": -1.43, "LDA": -1.54, "methods_agree_on_the_sign": "yes"}, "the wurtzite phase's d33 with its plane clamped, in pm/V": {"r²SCAN+rVV10": -12.5, "r²SCAN": -10.97, "PBEsol": -13.76, "LDA": -15.49, "methods_agree_on_the_sign": "yes"}, "the wurtzite phase's thickness coupling kt², in %": {"r²SCAN+rVV10": -20.1, "r²SCAN": -17.8, "PBEsol": -20.9, "LDA": -23.7, "methods_agree_on_the_sign": "yes"}, "the wurtzite phase's C33, in GPa": {"r²SCAN+rVV10": 83, "r²SCAN": 82, "PBEsol": 83, "LDA": 86, "methods_agree_on_the_sign": "yes"}}, "r²SCAN+rVV10_structure_of_the_wurtzite_phase": {"cell_A": [[9.845, 0.0, 0.0], [0.0, 11.367, 0.0], [0.0, 0.0, 10.652]], "fractional_positions": {"Ga": "0.9957 0.0046 0.0001; 0.1654 0.2448 0.9971; 0.9958 0.0065 0.5024; 0.1565 0.2524 0.5040; 0.9960 0.1720 0.7516; 0.1608 0.4122 0.7504; 0.9950 0.6635 0.2564; 0.9930 0.4948 0.5071; 0.9953 0.6604 0.7463; 0.3350 0.1738 0.2570; 0.5038 0.4140 0.2553; 0.5085 0.2514 0.5018; 0.5071 0.9203 0.2541; 0.5035 0.9205 0.7493; 0.8335 0.2500 0.9940; 0.6709 0.0031 0.5033; 0.8339 0.2500 0.5089; 0.6708 0.1675 0.7479; 0.8318 0.4149 0.7490; 0.6673 0.4963 0.9984; 0.8324 0.9135 0.2574; 0.6755 0.4985 0.5035; 0.8330 0.7442 0.5011; 0.6753 0.6630 0.7520", "Sc": "0.9966 0.1658 0.2471; 0.1623 0.4128 0.2488; 0.9948 0.4943 0.9903; 0.1604 0.7494 0.0027; 0.1604 0.9200 0.2472; 0.1556 0.7506 0.4978; 0.1638 0.9209 0.7522; 0.3365 0.0065 0.0073; 0.5031 0.2528 0.9997; 0.3361 0.0060 0.4882; 0.3328 0.1683 0.7406; 0.5068 0.4177 0.7450; 0.3335 0.4946 0.0025; 0.5028 0.7507 0.9887; 0.3362 0.6687 0.2548; 0.3316 0.4914 0.4957; 0.5104 0.7534 0.5082; 0.3288 0.6645 0.7461; 0.6760 0.0012 0.9974; 0.6667 0.1647 0.2548; 0.8285 0.4183 0.2515; 0.8390 0.7503 0.9985; 0.6666 0.6683 0.2484; 0.8347 0.9168 0.7380", "N": "0.9846 0.9974 0.1838; 0.1729 0.2413 0.1815; 0.9948 0.1685 0.4444; 0.1503 0.4126 0.4428; 0.0003 0.0142 0.6845; 0.1539 0.2534 0.6867; 0.9986 0.1677 0.9386; 0.1654 0.4044 0.9354; 0.9961 0.5065 0.1850; 0.1578 0.7447 0.2012; 0.9876 0.6552 0.4401; 0.1548 0.9246 0.4413; 0.9978 0.4958 0.6937; 0.1530 0.7490 0.6928; 0.9996 0.6627 0.9275; 0.1617 0.9247 0.9522; 0.3434 0.0079 0.2083; 0.4954 0.2528 0.1966; 0.3319 0.1859 0.4441; 0.5166 0.4133 0.4414; 0.3401 0.9939 0.6848; 0.5112 0.2470 0.6850; 0.3292 0.1723 0.9346; 0.5066 0.4207 0.9373; 0.3402 0.4949 0.2025; 0.4995 0.7619 0.1866; 0.3360 0.6685 0.4524; 0.5145 0.9223 0.4370; 0.3240 0.4911 0.6905; 0.5118 0.7520 0.7054; 0.3289 0.6645 0.9418; 0.5029 0.9233 0.9318; 0.6717 0.9926 0.1943; 0.8304 0.2522 0.1777; 0.6723 0.1665 0.4499; 0.8336 0.4111 0.4492; 0.6609 0.0058 0.6872; 0.8328 0.2514 0.6925; 0.6745 0.1700 0.9321; 0.8218 0.4094 0.9326; 0.6569 0.4977 0.1819; 0.8414 0.7532 0.1957; 0.6742 0.6598 0.4426; 0.8347 0.9146 0.4471; 0.6787 0.5045 0.6857; 0.8351 0.7404 0.6852; 0.6741 0.6565 0.9366; 0.8447 0.9190 0.9306"}}, "run_times": ["one phase's search with PET-MAD, and its r²SCAN+rVV10 relaxations in our DFT code (96 atoms): 161 s on 4 vCPUs (AMD EPYC).", "one phase's search with PET-MAD, and its r²SCAN+rVV10 relaxations in our DFT code (96 atoms): 159 s on 8 vCPUs (AMD EPYC).", "one phase's r²SCAN+rVV10 relaxations in our DFT code as a clamped film, with starts and steps from PET-MAD (96 atoms): 127 s on 8 vCPUs (AMD EPYC).", "r²SCAN+rVV10 relaxations and responses to fields and strains, for 1 phase, in our DFT code (96 atoms): 117 s on one H200.", "the phases relaxed again in r²SCAN, in our DFT code, with steps from PET-MAD (96 atoms): 114 s on 8 vCPUs (AMD EPYC).", "r²SCAN relaxations and responses to fields and strains, for 1 phase, in our DFT code (96 atoms): 87 s on one H200.", "the phases relaxed again in PBEsol, in our DFT code, with steps from PET-MAD (96 atoms): 80 s on 8 vCPUs (AMD EPYC).", "PBEsol relaxations and responses to fields and strains, for 1 phase, in our DFT code (96 atoms): 68 s on one H200.", "the phases relaxed again in LDA, in our DFT code, with steps from PET-MAD (96 atoms): 116 s on 8 vCPUs (AMD EPYC).", "LDA relaxations and responses to fields and strains, for 1 phase, in our DFT code (96 atoms): 56 s on one H200.", "HSE06 single points in our DFT code, with a search for lower electronic states (96 atoms): 11 s on one H200."]}